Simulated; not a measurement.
{"film": "amorphous In–Ga oxide (In:Ga = 1:2)", "defect": "an oxygen vacancy", "method": "Plane-wave PAW DFT in VASP 6.6.1, with the potentials In_d, Ga_d_GW, Zn, O and H, at 450 eV, in a periodic amorphous cell of about 72 metal atoms, made self-consistent at the one k-point (¼, ¼, ¼). Each run begins with a rough one in PBEsol, which in a charged cell gives a BRMIX warning, as it starts from neutral atoms. Every run is a single point at a structure that r²SCAN relaxed in our DFT code, in a cell that a learned potential had quenched. A defect's structure is a minimum from a search about one site. It needn't be the lowest there, nor its charge the stable one. The cell has one defect for about 100 O, and a uniform background cancels any charge. Its O are matched to the perfect film's by the least movement, which also names any vacant site, and a distance from the defect is from the nearest of that site and its H. r²SCAN and LAK are meta-GGAs, and HSE06 is a screened hybrid. A quadrupole coupling, as NMR sees it, is C_Q = eQV_zz/h, where V_zz is the largest principal value in size of the electric field gradient at the nucleus, with the atoms at rest and no spin. η is that tensor's asymmetry, from 0 to 1, and near 1 the sign of C_Q means little. Q is 2.85783 for ²H, −25.58 for ¹⁷O, 772 for ¹¹⁵In, 107 for ⁷¹Ga and 122 for ⁶⁷Zn, in mb (Pyykkö, Mol. Phys. 116, 1328, 2018), the last good to 8%. The cores are frozen, so their polarisation is left out. The atoms described are any H, any hydroxyl's O, the nearest metal to any H on metal and, where electrons are trapped, the nearby metal or pair of metals whose spheres gain most s electrons in r²SCAN. Beside an H, those must also match the metals that hold the electrons in our DFT code. If that leaves no O or no metal, the most changed one is added, which is that within 4 Å whose 1s level the defect moves most, up or down. In, Ga and Zn count as bonded to O within 2.65, 2.35 and 2.5 Å, and to H within 2.45, 2.2 and 2.25, and H to O within 1.3.", "film's_making": "The film is modelled by 8 cubic, periodic and stoichiometric cells of 180 atoms, with no surface and no hydrogen of their own. A learned potential cooled each from a melt, at 10 K/ps from 1,900 to 700 K, at no pressure. r²SCAN relaxed the cells to zero pressure, though a cube keeps a shear stress of about 1 GPa, and aged them: it put a vacancy (neutral, and +2) or a proton at each O, or a hydride beside each metal atom, relaxed, undid that and relaxed again, and kept any form that was over 0.04 eV lower with no O–O or metal–metal bond. A wider search can still find lower ones. A sputtered or ALD film isn't made so, and its structure may differ.", "known_errors": "Against PySCF's r²SCAN with all electrons in 11 small molecules, the gradients at In, Ga and Zn were on average 10 to 12% too small with the usual potentials, and 2 to 4% with semicore ones, which free the next s and p shells. With either they were about 4% too small at O, and 3% too large at H. In four cells of amorphous InGaZnO₄, semicore potentials raised In's by 10%, Ga's by 9% and Zn's by 4%. No value here is corrected for that. In five defects' cells with the usual potentials, a cutoff of 600 eV or four k-points moved an element's in r²SCAN by under 1% on average. No larger cell was tried, and no second code has repeated a film.", "lab_check": "Against seven measured couplings of Zn, Ga and O in crystalline oxides and hydroxides, r²SCAN's median miss was 20%, which misses our bar of 15%, LAK's 20% and HSE06's 18%. r²SCAN's were 20 to 26% too small at three Ga, 43% at the one Zn, and up to 17% too large at three O. With semicore potentials, which we tried afterwards, its median miss was 18%. We found none at In or H, or in a film.", "series": "Quadrupole couplings: oxygen vacancies in amorphous In–Ga oxide (In:Ga = 1:2)", "cell": {"name": "cell 3, site 121", "atoms_with_no_defect": "In24 Ga48 O108", "side_Å": 12.97, "film's_density_g/cm³": 5.82}, "charge": "+2", "metals_about_the_vacant_site_in_the_perfect_film": "InGa2", "atoms_within_4_Å_of_the_defect_or_described_below,_by_their_numbers_in_this_cell,_xyz_in_Å": "the vacant site: 0.00 0.00 0.00; O 94: 0.58 -1.17 0.61; Ga 48: -0.20 0.19 1.71; Ga 50: -1.14 0.83 -1.41; O 137: -1.46 -0.96 -1.27; O 164: 0.56 0.93 -2.25; O 135: -1.69 1.86 0.04; In 18: 2.33 -0.92 -0.43; O 112: 0.35 1.97 1.72; O 123: -2.01 -0.27 1.83; O 114: 2.77 1.07 0.25; Ga 34: 0.15 -2.98 0.10; Ga 51: -2.67 -1.42 0.27; O 170: 0.71 -0.29 3.26; O 166: -1.59 -2.97 0.88; O 144: 2.39 -1.21 -2.47; Ga 38: 1.06 -0.46 -3.49; Ga 28: -3.24 1.30 1.23; In 16: 2.15 2.98 0.84; O 84: -2.34 1.61 -2.58; Ga 44: 1.76 2.33 -2.50; O 91: -3.85 0.02 -0.07; O 81: 1.99 -3.22 -0.78; Ga 47: -1.54 -2.28 -2.73; O 174: -0.85 -3.54 -1.44", "about_this_form": ["A wider search in r²SCAN has since found a lower form at this site and charge."], "nuclei": [{"nucleus": "¹⁷O of atom 94", "is": "the most changed O within 4 Å", "neighbours_(and_how_many_O_each_metal_has)": "Ga at 1.91 Å (4 O), Ga at 1.93 Å (5 O), In at 2.05 Å (5 O)", "from_the_defect_Å": 1.44, "in_the_perfect_film": "Ga at 1.86 Å (5 O), In at 2.09 Å (5 O), In at 2.10 Å (5 O)", "moved_from_there_Å": 1.28, "in_the_perfect_film_in_r²SCAN": {"C_Q_MHz": 6.11, "η": 0.66}, "C_Q_MHz": {"r²SCAN": 6.07, "LAK": 5.66, "HSE06": 6.31}, "η": {"r²SCAN": 0.61, "LAK": 0.65, "HSE06": 0.59}}, {"nucleus": "⁷¹Ga of atom 50", "is": "the most changed metal within 4 Å", "neighbours": "O at 1.81, 1.84, 1.86 and 1.90 Å; nearest metal In at 2.93 Å", "from_the_defect_Å": 1.99, "in_the_perfect_film": "O at 1.86, 1.87, 1.91, 1.99 and 2.02 Å; nearest metal Ga at 2.83 Å", "moved_from_there_Å": 0.18, "in_the_perfect_film_in_r²SCAN": {"C_Q_MHz": 26.3, "η": 0.78}, "C_Q_MHz": {"r²SCAN": -14.1, "LAK": -14.2, "HSE06": -14.8}, "η": {"r²SCAN": 0.62, "LAK": 0.63, "HSE06": 0.63}}], "other_atoms_within_4_Å": {"columns": "the atom (and its neighbours), its distance from the defect in Å, C_Q in MHz in the perfect film in r²SCAN, the same here in r²SCAN, LAK and HSE06, and η here in r²SCAN", "rows": ["Ga 48 (4 O) 1.73 20.2 12.7 12.8 13.3 0.76", "O 137 (Ga3) 2.16 4.39 5.55 5.26 5.69 0.32", "O 164 (Ga3) 2.50 4.86 5.77 5.41 5.96 0.13", "O 135 (InGa2) 2.51 3.77 4.72 4.51 4.84 0.83", "In 18 (5 O) 2.54 -130 241 237 252 0.25", "O 112 (InGa2) 2.64 5.44 5.59 5.27 5.81 0.76", "O 123 (Ga4) 2.73 -2.98 -3.04 -2.89 -3.16 0.83", "O 114 (In2Ga) 2.98 4.34 5.05 4.68 5.32 0.33", "Ga 34 (5 O) 2.99 10.6 8.5 8.5 9.0 0.48", "Ga 51 (6 O, was 5 O) 3.04 25.9 21.9 22.4 22.5 0.44", "O 170 (InGa2) 3.34 6.18 6.27 5.81 6.52 0.46", "O 166 (InGa3) 3.48 3.17 1.63 1.51 1.71 0.76", "O 144 (InGa2) 3.64 5.30 4.63 4.34 4.84 0.23", "Ga 38 (4 O) 3.68 -14.4 16.3 16.4 17.0 0.74", "Ga 28 (6 O) 3.71 8.7 -11.9 -12.0 -12.4 0.62", "In 16 (6 O) 3.77 -262 -165 -164 -173 0.83", "O 84 (InGa2) 3.83 3.38 4.90 4.61 5.08 0.60", "Ga 44 (4 O) 3.84 17.5 17.5 17.6 18.5 0.99", "O 91 (InGa2) 3.85 -5.02 5.42 5.05 5.63 0.74", "O 81 (In2Ga2) 3.86 2.83 3.51 3.27 3.71 0.92", "Ga 47 (5 O) 3.88 -9.8 -10.2 -10.4 -10.4 0.78", "O 174 (InGa3) 3.92 2.67 -1.78 -1.73 -1.80 0.69"]}, "run_times": ["r²SCAN ground state, with core levels and field gradients, in VASP, 2 runs (179 to 180 atoms): 731 to 1,068 s each on 16 vCPUs (Intel Xeon).", "LAK ground state, with core levels and field gradients, in VASP (179 atoms): 1,094 s on 16 vCPUs (AMD EPYC).", "HSE06 ground state, with core levels and field gradients, in VASP (179 atoms): 3,480 s on 16 vCPUs (Intel Xeon)."]}